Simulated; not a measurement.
{"title": "Selective deposition: H₂ [hydrogen] on what RuCpEt(CO)₂ [dicarbonyl(cyclopentadienyl)(ethyl)ruthenium] leaves on AlN(0001), with NH₂ on three in four of the top Al atoms and NH₃ on the rest", "notation": "A star marks what is bound to the surface. Cp is cyclopentadienyl, Et is ethyl and CO is carbonyl. Where an atom is called the face's, it may be the fragment's.", "series": [{"series": "Selective deposition: H₂ [hydrogen] on what RuCpEt(CO)₂ [dicarbonyl(cyclopentadienyl)(ethyl)ruthenium] leaves on each surface", "what_changes": "the surface"}, {"series": "Selective deposition: H₂ [hydrogen] on what each precursor leaves on AlN(0001), with NH₂ on three in four of the top Al atoms and NH₃ on the rest", "what_changes": "the precursor"}, {"series": "Selective deposition: each co-reactant on what RuCpEt(CO)₂ [dicarbonyl(cyclopentadienyl)(ethyl)ruthenium] leaves on AlN(0001), with NH₂ on three in four of the top Al atoms and NH₃ on the rest", "what_changes": "the co-reactant"}], "method": {"slab": "The slab was cut from the bulk crystal, with 4 bilayers, and H on three in four of the back's N atoms, which fills its bands. The lowest 2 bilayers and those H are held. The best arrangements from annealing with the learned potential PET-MAD-S were at most 0.01 eV lower in DFT. It carries the product of the fastest first reaction that was found, RuCpEt(CO)₂ → Ru(C₅H₅)Et(CO)* + CO. For this record DFT relaxed all but the 57 held atoms of the slab's 164 (Al₄₈RuC₈H₄₆N₆₀O), in a periodic cell of 10.75 by 10.75 Å at 120° (1.00 nm²) that is 32.5 Å high.", "dft": "Plane-wave PAW DFT, with a cutoff of 540 eV (around which the plane waves fade out), the Γ point alone, Gaussian smearing of 0.01 eV and a dipole correction. Each gas is one molecule in a box, at the same cutoff. Structures were converged on r²SCAN+rVV10's own forces, to 0.03 eV/Å unless a doubt says otherwise, by our optimiser, in which a learned potential only chooses the next point. Each energy is then a single point with a search for lower electronic states, magnetic ones included. The values in HSE06-D3(BJ), optB88-vdW, rev-vdW-DF2 and ωB97M-V are such single points on r²SCAN+rVV10's structures, and not those methods' own minima or saddles. ωB97M-V was run only where r²SCAN+rVV10 gives the slab a gap of over 1.2 eV in all the states concerned.", "search_for_poses": "The bound state is the lowest unreacted one that the searches for reactions met, so only places near the reacting sites were tried.", "search_for_reactions": "The sorts of reaction were chosen by rule, from the molecule's groups and the face's sites. Each was searched with the potential PET-MAD (PET-MAD-S 1.6, learned from r²SCAN without spin), with D3(BJ) added, from many docked starts at a few sites of each kind, by climbing from half-made bonds and by driving them. A second search with a learned potential proposed further paths. DFT followed the likeliest paths of the likeliest sorts, going by their tops and by how firmly their products are held. A product is its own path's, and a lower one may lie at another site. A saddle has a negative curvature in DFT, and was followed down on both sides. No barrier was searched for between the gas, the bound state and a path's own start. A lower path, or another reaction altogether, may exist.", "warnings": "The optimiser's points go through the program's interface for dynamics, which can warn of a trajectory's energy whenever the search jumps to an unrelated structure. A real change of electronic state at a given structure shows against its single point, and is then listed as a doubt.", "states": "All of these are r²SCAN+rVV10's, unless a key names another method. An atom's number is its place in the cell, and a bonded neighbour is any atom within about 1.3 times the sum of the covalent radii, which at a saddle can be a mere contact. Energies count from the surface before the step, with any arriving gas far away. An imaginary wavenumber is from DFT's curvature along a direction that the optimiser's model gave, so its size is a lower limit. A slab's gap and edges are those of the whole thin slab at its k-points, surface states and underside included, so they aren't the material's own. Where a molecule has no bound empty level, its LUMO is a state of its box. The dipole is the whole cell's, and is positive where its positive end is on top. Lists of vibrations hold the other atoms still, and so can give a smaller imaginary one. Positions are those of the molecule and the atoms that hold it, with the vacuum along +z."}, "known_errors": ["This method's transition states missed our check against measurements: r²SCAN+rVV10 put 18 of 19, mostly of small molecules on silicon and metals, lower against the gas than experiments do, and was off by 0.38 eV on average (76% of their mean size, or 3.7 decades in a rate at 250 °C), and rev-vdW-DF2 by 0.30 eV (59%). A second check judged r²SCAN+rVV10's mean errors by pass marks that we fixed beforehand. Its measurements are mostly of small molecules, and its desorptions mostly of weakly bound ones, near 200 K. The 55 free-energy barriers to desorption from metals were 22% off, mostly too high, which passes, but is no better than guessing one value for all (rev-vdW-DF2 was 30% off, mostly too low, and misses). Without Au and Ag r²SCAN+rVV10's error is 32%, which would miss. The 31 on bare oxides and graphite were 18% off, which passes (rev-vdW-DF2 was 29% off, and misses). The 20 prefactors of desorption were 1.5 decades off, mostly too high, which only just passes, but is no better than guessing one value for all. The 16 free-energy barriers to a first reaction on metals were 26% off, mostly too low, which misses (rev-vdW-DF2 was 26% off, mostly too low, and misses). The 14 free-energy barriers to a layer's decomposition on metals were 51% off, mostly too high, which misses, and is no better than guessing one value for all (rev-vdW-DF2 was 50% off, and misses). The worst was four times too high, in a perfect layer that left its fragments no free site, and 3 more layers gave no value. The 10 chances that a precursor reacts at a collision were 4.2 decades off, too high in 8, which misses, and is no better than guessing one value for all (rev-vdW-DF2 was 4.0 decades off, too high in 8, and misses). About half of those references are our estimates from the dose that saturates a face, whereas the calculation is for its best site. The 12 chances that H₂ or CH₄ reacts at a collision with a metal were 1.6 decades off, too high in 12, which passes (rev-vdW-DF2 was 1.0 decades off, too high in 10, and passes). The 43 full layers' densities were 27% off, which misses. On metals the outcome was right for 42 of 43 molecules that react on heating, and 18 of 27 that leave whole, which misses. Another 5 of its slowest cases hadn't ended. No rate was checked for a precursor of Mo, Ru or Hf, on a native oxide, or for any precursor on a layer.", "In r²SCAN+rVV10, 39 bound states moved by 0.02 eV on average (1% of the binding), and by 0.2 eV at most. The tops of 34 fastest reactions moved by 0.11 eV (11% of the barrier): four were lower by 0.1 to 0.5 eV, and three were higher, the worst by 0.8 and 1.2 eV. Once a slower reaction's top fell by 0.5 eV, which made it the fastest. Both searches share their potentials and their rules for sites, so they can miss the same path.", "Outside the rates, energies are electronic ones, extrapolated to no smearing, with no zero-point, thermal or entropy terms and no spin–orbit coupling. They hold for this slab and coverage, and the slab's size wasn't varied for this case.", "The face is one ideal slab, without steps, defects or impurities other than any that its description names, and it carries one such molecule in each cell.", "These are calculated steps on ideal slabs, and no forecast of whether or where a film grows, even where the methods agree. A rule that we built on such steps called 22 of 50 published cases of selective deposition rightly (44%), where always saying “no selectivity” gets 25."], "doubts": ["The fragment is taken as given. By r²SCAN+rVV10 at 250 °C and 10 Pa it forms at 10^-15.7 s⁻¹ for each site. That first reaction has doubts of its own.", "Some of these results are doubtful; see the notes after them."], "binding": {"value": {"quantity": "adsorption energy, which is negative where it binds. With its sign turned it's the barrier to desorption, if none lies in the way of adsorption", "eV": {"r²SCAN+rVV10": -0.09, "HSE06-D3(BJ)": -0.1, "optB88-vdW": -0.13, "rev-vdW-DF2": -0.1, "ωB97M-V": -0.1}, "agreement": "The slab's 5 methods with dispersion agree on the sign, and span 0.04 eV, about a value near zero."}, "held_by": "no bond or hydrogen bond, going by distances", "shortest_distances_Å": {"its H to the face's O": 2.94}, "states": {"the surface alone": {"bonded_neighbours_Å": {"H117": "N116 1.01", "O164": "C163 1.17"}, "bader_charges_e": {"H117": 0.36, "O164": -1.24}, "gap_eV": {"r²SCAN+rVV10": 1.63, "HSE06-D3(BJ)": 2.15}, "band_edges_from_the_vacuum_eV": {"r²SCAN+rVV10": {"highest_filled": -4.49, "lowest_empty": -2.86}, "HSE06-D3(BJ)": {"highest_filled": -5.09, "lowest_empty": -2.94}}, "dipole_e_Å": -1.14}, "the free molecule": {"bonded_neighbours_Å": {"H165": "H166 0.74"}, "bader_charges_e": {"H165": 0.0}, "homo_lumo_gap_eV": {"r²SCAN+rVV10": 10.91, "HSE06-D3(BJ)": 11.49}}, "the bound molecule": {"bonded_neighbours_Å": {"H117": "N116 1.01", "O164": "C163 1.17", "H165": "H166 0.74"}, "bader_charges_e": {"H117": 0.36, "O164": -1.24, "H165": 0.01, "sum over the atoms from the gas": 0.0}, "gap_eV": {"r²SCAN+rVV10": 1.65, "HSE06-D3(BJ)": 2.17}, "dipole_e_Å": -1.14}}, "vibrations": {"method": "r²SCAN+rVV10, harmonic, with imaginary wavenumbers written as negative", "moving_atoms": "H2", "zero_point_energy_less_the_reactants_eV": 0.04, "wavenumbers_per_cm": [4382, 256, 192, 168, 78, 66]}, "positions_Å": "N116 -3.80 12.46 16.92; H117 -3.54 11.67 17.50; C163 -5.01 15.25 19.45; O164 -4.21 14.40 19.60; H165 -2.31 12.18 19.85; H166 -1.82 11.62 19.78"}, "reactions": [{"sort": "displacement of the whole fragment from the face", "equation": "Ru(C₅H₅)Et(CO)* + H₂ → Ru(C₅H₅)Et(CO)(H₂), which leaves the face, with the co-reactant's H–H bond parted", "reacting_bonds": {"where_the_path's_search_began": "at the grafted Ru", "bonds_to_form": ["Ru145–H166"], "bonds_to_break": ["Ru145–N110"], "pairs_that_the_search_drew_together": ["Ru145–H165"], "bonds_free_to_break_or_stay": ["H165–H166"]}, "outcome": "One saddle was found on the path.", "values": [{"quantity": "barrier, from the bound molecule to the highest saddle", "eV": {"r²SCAN+rVV10": 0.68, "HSE06-D3(BJ)": 0.67, "optB88-vdW": 0.69, "rev-vdW-DF2": 0.65, "ωB97M-V": 0.7}, "agreement": "The slab's 5 methods with dispersion span 0.05 eV, or 7% of r²SCAN+rVV10's value."}, {"quantity": "energy of the highest saddle, from the reactants apart", "eV": {"r²SCAN+rVV10": 0.59, "HSE06-D3(BJ)": 0.57, "optB88-vdW": 0.56, "rev-vdW-DF2": 0.56, "ωB97M-V": 0.6}, "agreement": "The slab's 5 methods with dispersion agree on the sign, and span 0.04 eV, or 7% of r²SCAN+rVV10's value."}, {"quantity": "reaction energy with all the products on the surface, from the reactants apart", "eV": {"r²SCAN+rVV10": -0.46, "HSE06-D3(BJ)": -0.47, "optB88-vdW": -0.34, "rev-vdW-DF2": -0.45, "ωB97M-V": -0.38}, "agreement": "The slab's 5 methods with dispersion agree on the sign, and span 0.13 eV, or 28% of r²SCAN+rVV10's value."}, {"quantity": "reaction energy with the by-product in the gas, from the reactants apart", "eV": {"r²SCAN+rVV10": 0.1, "HSE06-D3(BJ)": 0.12, "optB88-vdW": 0.31, "rev-vdW-DF2": 0.02, "ωB97M-V": 0.21}, "agreement": "The slab's 5 methods with dispersion agree on the sign, and span 0.29 eV, about a value near zero."}, {"quantity": "desorption energy of the by-product, which includes the surface's relaxation afterwards, with no barrier searched for", "eV": {"r²SCAN+rVV10": 0.56, "HSE06-D3(BJ)": 0.59, "optB88-vdW": 0.65, "rev-vdW-DF2": 0.47, "ωB97M-V": 0.59}, "agreement": "The slab's 5 methods with dispersion agree on the sign, and span 0.18 eV, or 32% of r²SCAN+rVV10's value."}], "states": [{"state": "the path's start", "is": "a minimum", "energy_eV": -0.09, "lengths_Å": {"Ru145–H166": 4.52, "Ru145–N110": 2.44, "Ru145–H165": 5.19, "H165–H166": 0.74}, "bonded_neighbours_Å": {"N110": "H112 1.02, H111 1.03, Al86 1.97, Ru145 2.44", "Ru145": "C163 1.80, C157 2.14, C150 2.15, C146 2.17, C149 2.31, C147 2.34, C148 2.39, N110 2.44", "H165": "H166 0.74", "H166": "H165 0.74"}, "bader_charges_e": {"N110": -1.5, "Ru145": 0.79, "H165": 0.01, "H166": -0.01, "sum over the atoms from the gas": 0.0}, "gap_eV": {"r²SCAN+rVV10": 1.65, "HSE06-D3(BJ)": 2.17}, "dipole_e_Å": -1.14}, {"state": "the saddle", "is": "a saddle", "energy_eV": 0.59, "lengths_Å": {"Ru145–H166": 2.36, "Ru145–N110": 3.57, "Ru145–H165": 2.76, "H165–H166": 0.75}, "angles_deg": {"N110–Ru145–H166": 63, "H165–H166–Ru145": 115}, "imaginary_wavenumber_per_cm": 116, "bonded_neighbours_Å": {"N110": "H112 1.01, H111 1.02, Al86 1.87", "Ru145": "C163 1.83, C157 2.11, C146 2.13, C150 2.14, C149 2.26, C147 2.31, C148 2.32", "H165": "H166 0.75", "H166": "H165 0.75"}, "bader_charges_e": {"N110": -1.52, "Ru145": 0.77, "H165": 0.02, "H166": -0.03}, "gap_eV": {"r²SCAN+rVV10": 2.03, "HSE06-D3(BJ)": 2.93}, "dipole_e_Å": -0.85}, {"state": "the path's end", "is": "a minimum", "energy_eV": -0.46, "lengths_Å": {"Ru145–H166": 1.59, "Ru145–N110": 4.16, "Ru145–H165": 1.58, "H165–H166": 1.44}, "bonded_neighbours_Å": {"N110": "H112 1.01, H111 1.02, Al86 1.86", "Ru145": "H165 1.58, H166 1.59, C163 1.82, C157 2.17, C147 2.27, C148 2.28, C146 2.29, C149 2.31, C150 2.31", "H165": "Ru145 1.58", "H166": "Ru145 1.59"}, "bader_charges_e": {"N110": -1.53, "Ru145": 0.74, "H165": -0.03, "H166": -0.09}, "gap_eV": {"r²SCAN+rVV10": 2.88, "HSE06-D3(BJ)": 3.46}, "dipole_e_Å": -0.75}, {"state": "the surface after the step", "is": "a minimum", "bonded_neighbours_Å": {"N110": "H112 1.01, H111 1.02, Al86 1.86"}, "bader_charges_e": {"N110": -1.53}, "gap_eV": {"r²SCAN+rVV10": 2.89, "HSE06-D3(BJ)": 3.47}, "band_edges_from_the_vacuum_eV": {"r²SCAN+rVV10": {"highest_filled": -5.23, "lowest_empty": -2.34}, "HSE06-D3(BJ)": {"highest_filled": -5.87, "lowest_empty": -2.4}}, "dipole_e_Å": -0.85}, {"state": "the leaving gas", "is": "a molecule of RuC₈H₁₂O", "lengths_Å": {"Ru145–H166": 1.59, "Ru145–H165": 1.58, "H165–H166": 1.48}, "bonded_neighbours_Å": {"Ru145": "H165 1.58, H166 1.59, C163 1.83, C157 2.18, C147 2.27, C148 2.28, C146 2.28, C150 2.30, C149 2.30", "H165": "Ru145 1.58", "H166": "Ru145 1.59"}, "bader_charges_e": {"Ru145": 0.75, "H165": -0.06, "H166": -0.09}, "homo_lumo_gap_eV": {"r²SCAN+rVV10": 4.49, "HSE06-D3(BJ)": 5.44}}], "vibrations_at_its_top": {"method": "r²SCAN+rVV10, harmonic, with imaginary wavenumbers written as negative", "moving_atoms": "C8H14NORu", "zero_point_energy_less_the_reactants_eV": 0.03, "wavenumbers_per_cm": [4182, 3545, 3397, 3239, 3228, 3223, 3212, 3202, 3081, 3047, 3005, 2982, 2931, 1940, 1608, 1488, 1485, 1456, 1442, 1424, 1391, 1367, 1365, 1273, 1260, 1189, 1122, 1068, 1063, 1039, 1022, 1001, 971, 930, 921, 918, 869, 840, 829, 814, 799, 787, 728, 685, 619, 599, 588, 550, 547, 527, 515, 488, 450, 405, 393, 372, 328, 309, 292, 280, 271, 269, 247, 161, 137, 108, 102, 72, 58, 43, 42, 31, 19, 16, -175]}, "positions_Å": {"the saddle": "Al86 -0.89 7.75 15.06; N110 -0.87 7.65 16.93; H111 -0.07 8.19 17.26; H112 -1.67 8.12 17.34; Ru145 -1.28 6.85 20.38; C146 -2.25 5.25 21.40; C147 -3.13 5.46 20.29; C148 -3.59 6.79 20.39; C149 -3.11 7.38 21.60; C150 -2.26 6.42 22.24; H151 -1.73 4.33 21.63; H152 -3.34 4.77 19.49; H153 -4.20 7.29 19.65; H154 -3.33 8.37 21.96; H155 -1.76 6.53 23.18; C156 1.32 7.61 21.99; C157 0.12 8.17 21.23; H158 1.94 8.41 22.41; H159 1.95 7.00 21.34; H160 1.00 6.98 22.82; H161 0.47 8.75 20.36; H162 -0.43 8.86 21.88; C163 0.09 5.76 19.84; O164 0.89 4.95 19.59; H165 -2.10 9.14 19.09; H166 -1.75 9.07 19.75", "the surface after the step": "Al86 -0.90 7.75 15.06; N110 -0.85 7.64 16.92; H111 -0.03 8.14 17.24; H112 -1.62 8.10 17.40"}}, {"sort": "transfer of its hydrogen to the fragment's Et", "equation": "Ru(C₅H₅)Et(CO)* + H₂ → RuH(C₅H₅)(CO)* + C₂H₆", "outcome": "All the structures that it had calculated, on any proposed path, were then linked to their near neighbours. The top that is given is the highest structure on the lowest such chain from the whole molecule to a product of this sort, perhaps at another site. That product lies at about -0.6 eV in r²SCAN+rVV10, and the one given on the surface is another form, the way to which wasn't searched for. The products apart are the first search's, at the same site. Any doubts or notes on a saddle or a path are the first search's.", "doubts": ["Its top is the highest structure on the lowest way through all that DFT's search calculated, and may be no true saddle.", "Some of these results are doubtful; see the notes after them."], "values": [{"quantity": "barrier, from the bound molecule to the approximate top", "eV": {"r²SCAN+rVV10": 0.68, "HSE06-D3(BJ)": 0.67, "optB88-vdW": 0.69, "rev-vdW-DF2": 0.65, "ωB97M-V": 0.7}, "agreement": "The slab's 5 methods with dispersion span 0.05 eV, or 7% of r²SCAN+rVV10's value."}, {"quantity": "energy of the approximate top, from the reactants apart", "eV": {"r²SCAN+rVV10": 0.59, "HSE06-D3(BJ)": 0.57, "optB88-vdW": 0.56, "rev-vdW-DF2": 0.56, "ωB97M-V": 0.6}, "agreement": "The slab's 5 methods with dispersion agree on the sign, and span 0.04 eV, or 7% of r²SCAN+rVV10's value."}, {"quantity": "reaction energy with all the products on the surface, from the reactants apart", "eV": {"r²SCAN+rVV10": -1.24, "HSE06-D3(BJ)": -1.4, "optB88-vdW": -1.16, "rev-vdW-DF2": -1.16, "ωB97M-V": -1.36}, "agreement": "The slab's 5 methods with dispersion agree on the sign, and span 0.24 eV, or 19% of r²SCAN+rVV10's value."}, {"quantity": "reaction energy with the by-product in the gas, from the reactants apart", "eV": {"r²SCAN+rVV10": -0.95, "HSE06-D3(BJ)": -1.08, "optB88-vdW": -0.78, "rev-vdW-DF2": -0.89, "ωB97M-V": -1.01}, "agreement": "The slab's 5 methods with dispersion agree on the sign, and span 0.30 eV, or 32% of r²SCAN+rVV10's value."}, {"quantity": "desorption energy of the by-product, which includes the surface's relaxation afterwards, with no barrier searched for", "eV": {"r²SCAN+rVV10": 0.29, "HSE06-D3(BJ)": 0.32, "optB88-vdW": 0.38, "rev-vdW-DF2": 0.27, "ωB97M-V": 0.34}, "agreement": "The slab's 5 methods with dispersion agree on the sign, and span 0.11 eV, or 38% of r²SCAN+rVV10's value."}], "states": [{"state": "the approximate top", "lengths_Å": {"Ru145–H166": 2.36, "Ru145–N110": 3.57, "Ru145–H165": 2.76, "H165–H166": 0.75}, "bonded_neighbours_Å": {"N110": "H112 1.01, H111 1.02, Al86 1.87", "Ru145": "C163 1.83, C157 2.11, C146 2.13, C150 2.14, C149 2.26, C147 2.31, C148 2.32", "H165": "H166 0.75", "H166": "H165 0.75"}, "bader_charges_e": {"N110": -1.52, "Ru145": 0.77, "H165": 0.02, "H166": -0.03}, "gap_eV": {"r²SCAN+rVV10": 2.03, "HSE06-D3(BJ)": 2.93}, "dipole_e_Å": -0.85}, {"state": "the surface after the step", "is": "a minimum", "lengths_Å": {"Ru145–H165": 1.6}, "bonded_neighbours_Å": {"Ru145": "H165 1.60, C163 1.81, C150 2.16, C146 2.17, C149 2.29, C147 2.34, C148 2.37, N110 2.32", "H165": "Ru145 1.60"}, "bader_charges_e": {"Ru145": 0.72, "H165": -0.2}, "gap_eV": {"r²SCAN+rVV10": 1.77, "HSE06-D3(BJ)": 2.27}, "band_edges_from_the_vacuum_eV": {"r²SCAN+rVV10": {"highest_filled": -4.63, "lowest_empty": -2.86}, "HSE06-D3(BJ)": {"highest_filled": -5.21, "lowest_empty": -2.93}}, "dipole_e_Å": -1.14}, {"state": "the products together on the surface", "bonded_neighbours_Å": {"Ru145": "H165 1.60, C163 1.81, C150 2.17, C146 2.19, C149 2.30, C147 2.30, C148 2.35, N110 2.32", "C157": "H162 1.09, H161 1.09, H166 1.09, C156 1.52", "H165": "Ru145 1.60", "H166": "C157 1.09"}, "bader_charges_e": {"Ru145": 0.72, "C157": 0.05, "H165": -0.2, "H166": -0.03}, "gap_eV": {"r²SCAN+rVV10": 1.7, "HSE06-D3(BJ)": 2.23}, "dipole_e_Å": -1.11}], "notes_on_the_results": {"doubts": ["A stretch of that way, between two like minima, has no located saddle, and a higher one may lie there.", "At the path's start H165–H166 parted already. No saddle was located for that, and one may lie higher."]}}, {"sort": "transfer of its hydrogen to the fragment's C₅H₅", "equation": "Ru(C₅H₅)Et(CO)* + H₂ → RuHEt(CO)* + CpH", "outcome": "All the structures that it had calculated, on any proposed path, were then linked to their near neighbours. The top that is given is the highest structure on the lowest such chain from the whole molecule to a product of this sort, perhaps at another site. That product is the one given on the surface. Any doubts or notes on a saddle or a path are the first search's. The by-product was then taken away and the rest relaxed by DFT, with no saddle for its leaving searched for.", "doubts": ["Its top is the highest structure on the lowest way through all that DFT's search calculated, and may be no true saddle.", "Some of these results are doubtful; see the notes after them."], "values": [{"quantity": "barrier, from the bound molecule to the approximate top", "eV": {"r²SCAN+rVV10": 0.68, "HSE06-D3(BJ)": 0.67, "optB88-vdW": 0.69, "rev-vdW-DF2": 0.65}, "agreement": "The slab's 4 methods with dispersion span 0.04 eV, or 6% of r²SCAN+rVV10's value."}, {"quantity": "energy of the approximate top, from the reactants apart", "eV": {"r²SCAN+rVV10": 0.59, "HSE06-D3(BJ)": 0.57, "optB88-vdW": 0.56, "rev-vdW-DF2": 0.56}, "agreement": "The slab's 4 methods with dispersion agree on the sign, and span 0.03 eV, or 5% of r²SCAN+rVV10's value."}, {"quantity": "reaction energy with all the products on the surface, from the reactants apart", "eV": {"r²SCAN+rVV10": 0.29, "HSE06-D3(BJ)": 0.29, "optB88-vdW": 0.32, "rev-vdW-DF2": 0.26}, "agreement": "The slab's 4 methods with dispersion agree on the sign, and span 0.06 eV, or 21% of r²SCAN+rVV10's value."}, {"quantity": "reaction energy with the by-product in the gas, from the reactants apart", "eV": {"r²SCAN+rVV10": 1.04, "HSE06-D3(BJ)": 0.75, "optB88-vdW": 1.13, "rev-vdW-DF2": 1.05}, "agreement": "The slab's 4 methods with dispersion agree on the sign, and span 0.38 eV, or 37% of r²SCAN+rVV10's value."}, {"quantity": "desorption energy of the by-product, which includes the surface's relaxation afterwards, with no barrier searched for", "eV": {"r²SCAN+rVV10": 0.75, "HSE06-D3(BJ)": 0.46, "optB88-vdW": 0.81, "rev-vdW-DF2": 0.79}, "agreement": "The slab's 4 methods with dispersion agree on the sign, and span 0.35 eV, or 47% of r²SCAN+rVV10's value."}], "notes": ["Where two minima follow each other on the path, the saddle between them wasn't located. They can differ in conformation or in bonding.", "HSE06-D3(BJ)'s values are less sure, since the program warned of the surface after the step and the product without its by-product (dispersion reference change)."], "states": [{"state": "the approximate top", "lengths_Å": {"Ru145–H166": 2.36, "Ru145–N110": 3.57, "Ru145–H165": 2.76, "H165–H166": 0.75}, "bonded_neighbours_Å": {"N110": "H112 1.01, H111 1.02, Al86 1.87", "Ru145": "C163 1.83, C157 2.11, C146 2.13, C150 2.14, C149 2.26, C147 2.31, C148 2.32", "H165": "H166 0.75", "H166": "H165 0.75"}, "bader_charges_e": {"N110": -1.52, "Ru145": 0.77, "H165": 0.02, "H166": -0.03}, "gap_eV": {"r²SCAN+rVV10": 2.03, "HSE06-D3(BJ)": 2.93}, "dipole_e_Å": -0.85}, {"state": "the products together on the surface", "bonded_neighbours_Å": {"N110": "H112 1.01, H111 1.02, Al86 1.86", "Ru145": "H165 1.60, H166 2.01, C163 1.81, C157 2.12, C147 2.24, C146 2.27, C150 2.27, C148 2.29, C149 2.32", "H165": "Ru145 1.60", "H166": "C146 1.17, Ru145 2.01"}, "bader_charges_e": {"N110": -1.52, "Ru145": 0.72, "H165": -0.17, "H166": 0.01}, "gap_eV": {"r²SCAN+rVV10": 2.83, "HSE06-D3(BJ)": 3.4}, "dipole_e_Å": -0.65}, {"state": "the product without its by-product", "bonded_neighbours_Å": {"N110": "H112 1.01, H111 1.02, Al86 1.86", "Ru145": "H165 1.57, H124 1.97, C163 1.80, C157 2.10, N116 2.25, N113 2.35", "H165": "Ru145 1.57"}, "bader_charges_e": {"N110": -1.52, "Ru145": 0.7, "H165": -0.18}, "gap_eV": {"r²SCAN+rVV10": 0.74, "HSE06-D3(BJ)": 1.45}, "dipole_e_Å": -1.88}], "notes_on_the_results": {"doubts": ["A stretch of that way, between two like minima, has no located saddle, and a higher one may lie there.", "At its path's end the fragment's metal has lost its last bond to the face, which the equation doesn't show."]}}], "rates": {"about": "Rates are by transition-state theory, from each named method's energies on r²SCAN+rVV10's structures, with a value for each temperature. The spread is the range of the methods' logarithms. rev-vdW-DF2 and optB88-vdW are close kin, so their agreement shows little. Gases are ideal, with their translation, rigid rotation, symmetry number and spin. Calculated vibrations are r²SCAN+rVV10's harmonic ones, of the whole molecule and of the surface's light atoms that it engages. A small imaginary one counts as real, and any under 50 cm⁻¹ is raised to that. Every site is taken to cover 0.2 nm², to match the calculated one, to ignore its neighbours and to trap each molecule that strikes it while it's empty. Desorption follows from that by detailed balance. “At once” marks a constant over kT/h, about 10¹³ s⁻¹, where this theory fails and no spread is given. A reaction's rate is how fast an unreacted site is converted for good, if that were its only reaction. A product can fall back until its by-product leaves, or until a further step uses it up, which is assumed to take a second. Only the time that a site spends unreacted is counted, so a rate can exceed that step's. The rate includes the wait for a molecule, so it can't exceed the collisions, and methods that all reach that limit may still differ on the barrier. Tunnelling, other conformers and a weakly bound molecule's free gliding are left out, so the spread isn't the whole error. These are single steps on an ideal face, and not rates of growth.", "celsius": [150, 250, 350, 450], "gas_pressure_Pa": 10, "log10_collisions_with_a_site_per_second": [5.3, 5.2, 5.2, 5.1], "the_whole_molecule": {"vibrations": "calculated", "entropy_of_adsorption_J_per_mol_K_at_250_C_and_1_bar": -63, "desorption": {"log10_prefactor_per_second_at_250_C": 12.3, "arrhenius_activation_energy_eV_at_250_C": {"rev-vdW-DF2": 0.01, "optB88-vdW": 0.04, "HSE06-D3(BJ)": 0.01, "ωB97M-V": 0.01}, "log10_rate_constant_per_second": {"r²SCAN+rVV10": [12.3, 12.4, 12.3, 12.3], "rev-vdW-DF2": [12.2, 12.2, 12.2, 12.2], "optB88-vdW": [11.8, 11.9, 12.0, 12.0], "HSE06-D3(BJ)": [12.2, 12.2, 12.2, 12.2], "ωB97M-V": [12.2, 12.2, 12.2, 12.2], "spread": [0.5, 0.5, 0.3, 0.3]}}, "log10_share_of_sites_taken_if_it_did_not_react": {"r²SCAN+rVV10": [-7.1, -7.1, -7.2, -7.2], "rev-vdW-DF2": [-6.9, -7.0, -7.1, -7.1], "optB88-vdW": [-6.6, -6.7, -6.8, -6.9], "HSE06-D3(BJ)": [-6.9, -7.0, -7.0, -7.1], "ωB97M-V": [-6.9, -7.0, -7.0, -7.0], "spread": [0.5, 0.4, 0.4, 0.3]}}, "reactions": [{"equation": "Ru(C₅H₅)Et(CO)* + H₂ → Ru(C₅H₅)Et(CO)(H₂), which leaves the face, with the co-reactant's H–H bond parted", "vibrations": "calculated", "over_its_transition_state_from_the_bound_molecule": {"log10_prefactor_per_second_at_250_C": 12.4, "arrhenius_activation_energy_eV_at_250_C": {"r²SCAN+rVV10": 0.66, "rev-vdW-DF2": 0.64, "optB88-vdW": 0.67, "HSE06-D3(BJ)": 0.65, "ωB97M-V": 0.68}, "log10_rate_constant_per_second": {"r²SCAN+rVV10": [4.5, 6.0, 7.0, 7.8], "rev-vdW-DF2": [4.8, 6.2, 7.2, 7.9], "optB88-vdW": [4.4, 5.9, 7.0, 7.7], "HSE06-D3(BJ)": [4.6, 6.1, 7.1, 7.9], "ωB97M-V": [4.3, 5.8, 6.9, 7.6], "spread": [0.5, 0.4, 0.3, 0.3]}}, "log10_reverse_rate_constant_per_second": {"r²SCAN+rVV10": [2.0, 4.3, 5.9, 7.1], "rev-vdW-DF2": [2.5, 4.7, 6.3, 7.4], "optB88-vdW": [3.8, 5.8, 7.1, 8.1], "HSE06-D3(BJ)": [2.2, 4.5, 6.0, 7.2], "ωB97M-V": [2.9, 5.0, 6.5, 7.6], "spread": [1.8, 1.5, 1.2, 1.0]}, "desorption_of_its_by_product": {"log10_prefactor_per_second_at_250_C": 17.2, "arrhenius_activation_energy_eV_at_250_C": {"r²SCAN+rVV10": 0.45, "optB88-vdW": 0.55, "HSE06-D3(BJ)": 0.48, "ωB97M-V": 0.48}, "log10_rate_constant_per_second": {"r²SCAN+rVV10": [11.8, 12.9, "at once", "at once"], "rev-vdW-DF2": [12.8, "at once", "at once", "at once"], "optB88-vdW": [10.6, 11.9, 12.7, "at once"], "HSE06-D3(BJ)": [11.4, 12.5, "at once", "at once"], "ωB97M-V": [11.4, 12.5, "at once", "at once"], "spread": [2.2, null, null, null]}}, "log10_chance_that_a_colliding_molecule_reacts_before_it_leaves": {"r²SCAN+rVV10": [-7.8, -6.3, -5.3, -4.5], "rev-vdW-DF2": [-7.4, -6.0, -5.0, -4.3], "optB88-vdW": [-7.4, -6.0, -5.0, -4.3], "HSE06-D3(BJ)": [-7.5, -6.1, -5.1, -4.3], "ωB97M-V": [-7.9, -6.4, -5.3, -4.5], "spread": [0.5, 0.4, 0.3, 0.2]}, "log10_rate_per_site_per_second_if_it_were_the_only_reaction": {"r²SCAN+rVV10": [-2.6, -1.1, -0.1, 0.6], "rev-vdW-DF2": [-2.2, -0.8, 0.2, 0.9], "optB88-vdW": [-2.2, -0.8, 0.2, 0.9], "HSE06-D3(BJ)": [-2.3, -0.9, 0.1, 0.8], "ωB97M-V": [-2.6, -1.2, -0.2, 0.6], "spread": [0.4, 0.4, 0.4, 0.3]}}, {"equation": "Ru(C₅H₅)Et(CO)* + H₂ → RuH(C₅H₅)(CO)* + C₂H₆", "note": "An approximate top stands in for its transition state, so its rate is rough.", "vibrations": "calculated", "over_its_transition_state_from_the_bound_molecule": {"log10_prefactor_per_second_at_250_C": 12.4, "log10_rate_constant_per_second": {"r²SCAN+rVV10": [4.5, 6.0, 7.0, 7.8], "rev-vdW-DF2": [4.8, 6.2, 7.2, 7.9], "optB88-vdW": [4.4, 5.9, 7.0, 7.7], "HSE06-D3(BJ)": [4.6, 6.1, 7.1, 7.9], "ωB97M-V": [4.3, 5.8, 6.9, 7.6], "spread": [0.5, 0.4, 0.3, 0.3]}}, "log10_rate_per_site_per_second_if_it_were_the_only_reaction": {"r²SCAN+rVV10": [-2.6, -1.1, -0.1, 0.6], "rev-vdW-DF2": [-2.2, -0.8, 0.2, 0.9], "optB88-vdW": [-2.2, -0.8, 0.2, 0.9], "HSE06-D3(BJ)": [-2.3, -0.9, 0.1, 0.8], "ωB97M-V": [-2.6, -1.2, -0.2, 0.6], "spread": [0.4, 0.4, 0.4, 0.3]}}, {"equation": "Ru(C₅H₅)Et(CO)* + H₂ → RuHEt(CO)* + CpH", "note": "An approximate top stands in for its transition state, so its rate is rough.", "vibrations": "calculated", "over_its_transition_state_from_the_bound_molecule": {"log10_prefactor_per_second_at_250_C": 12.4, "log10_rate_constant_per_second": {"r²SCAN+rVV10": [4.5, 6.0, 7.0, 7.8], "rev-vdW-DF2": [4.8, 6.2, 7.2, 7.9], "optB88-vdW": [4.4, 5.9, 7.0, 7.7], "HSE06-D3(BJ)": [4.6, 6.1, 7.1, 7.9], "spread": [0.4, 0.3, 0.2, 0.2]}}, "log10_rate_per_site_per_second_if_it_were_the_only_reaction": {"r²SCAN+rVV10": [-5.0, -2.6, -1.1, -0.2], "rev-vdW-DF2": [-5.1, -2.7, -1.1, -0.2], "optB88-vdW": [-6.0, -3.4, -1.7, -0.6], "HSE06-D3(BJ)": [-2.4, -1.0, -0.4, 0.1], "spread": [3.6, 2.4, 1.3, 0.7]}}]}, "notes_on_the_results": {"doubts": ["The slab is undoped, so the field of the crystal's spontaneous polarisation isn't screened by carriers. Its lowest empty level lies at its back, which narrows its gap and can take an adsorbate's electron.", "D3's coefficients for Ru switch near these structures, by a step of about 0.13 eV for each such atom, so HSE06-D3(BJ)'s values are less sure."]}, "run_times": ["r²SCAN+rVV10 relaxation, with the learned potential PET-MAD choosing the steps, 19 runs (144 to 166 atoms): 58 to 545 s each on 16 vCPUs (AMD EPYC, Intel Xeon).", "r²SCAN+rVV10 single point, with a search for lower electronic states, 34 runs (144 to 166 atoms): 58 to 490 s each on 16 vCPUs (AMD EPYC, Intel Xeon).", "r²SCAN+rVV10 relaxation of a molecule in the DFT code, with the learned potential PET-MAD choosing the steps, 5 runs (2 to 22 atoms): 13 to 108 s each on 8 vCPUs (AMD EPYC, Intel Xeon).", "r²SCAN+rVV10 single point of a molecule in the DFT code, with a search for lower electronic states, 5 runs (2 to 22 atoms): 18 to 165 s each on 8 vCPUs (AMD EPYC, Intel Xeon).", "search for the step's paths with the learned potential PET-MAD and D3(BJ), 3 runs (166 atoms): 6,506 to 7,198 s each on 16 vCPUs (AMD EPYC).", "first guesses at the step's saddles with the learned potential PET-MAD and D3(BJ), 3 runs (166 atoms): 489 to 683 s each on 16 vCPUs (AMD EPYC).", "searches for saddles and their ends with a learned potential, and not DFT, 9 runs (166 atoms): 7 to 588 s each on one shared H100.", "turning groups about their bonds, with no energies, 3 runs: 5 s each on 4 vCPUs (AMD EPYC, Intel Xeon).", "checks of the proposed structures with the learned potential PET-MAD and D3(BJ), 3 runs (166 atoms): 281 to 656 s each on 8 vCPUs (Intel Xeon).", "r²SCAN+rVV10 search for saddles and their ends in the DFT code, with the learned potential PET-MAD choosing the steps, 3 runs (166 atoms): 1,593 to 2,530 s each on 32 vCPUs (AMD EPYC, Intel Xeon).", "r²SCAN+rVV10 search for saddles and their ends in the DFT code, with the learned potential PET-MAD choosing the steps, 5 runs (166 atoms): 805 to 3,068 s each on 16 vCPUs (AMD EPYC, Intel Xeon).", "anneals by molecular dynamics, and relaxations with a learned potential, and not DFT, 4 runs (144 to 158 atoms): 52 to 81 s each on one shared H100.", "rev-vdW-DF2 single point of a molecule in the DFT code, with a search for lower electronic states, 5 runs (2 to 22 atoms): 10 to 64 s each on 8 vCPUs (AMD EPYC, Intel Xeon).", "optB88-vdW single point of a molecule in the DFT code, with a search for lower electronic states, 5 runs (2 to 22 atoms): 10 to 71 s each on 8 vCPUs (AMD EPYC, Intel Xeon).", "HSE06-D3(BJ) single point of a molecule in the DFT code, with a search for lower electronic states, 4 runs (2 to 11 atoms): 9 to 44 s each on 8 vCPUs (AMD EPYC).", "ωB97M-V single point of a molecule in the DFT code, with a search for lower electronic states, 2 runs (2 to 8 atoms): 25 to 43 s each on 8 vCPUs (AMD EPYC).", "rev-vdW-DF2 single point, with a search for lower electronic states, 6 runs (155 to 166 atoms): 39 to 126 s each on 16 vCPUs (AMD EPYC, Intel Xeon).", "optB88-vdW single point, with a search for lower electronic states, 6 runs (155 to 166 atoms): 39 to 54 s each on 16 vCPUs (AMD EPYC, Intel Xeon).", "HSE06-D3(BJ) single point, with a search for lower electronic states, 6 runs (155 to 166 atoms): 137 to 504 s each on 16 vCPUs (AMD EPYC, Intel Xeon).", "ωB97M-V single point, with a search for lower electronic states, 5 runs (164 to 166 atoms): 498 to 1,281 s each on 16 vCPUs (AMD EPYC, Intel Xeon).", "rev-vdW-DF2 single points on 4 structures in the DFT code, with a search for lower electronic states, 3 runs (166 atoms): 224 to 281 s each on 16 vCPUs (AMD EPYC, Intel Xeon).", "optB88-vdW single points on 4 structures in the DFT code, with a search for lower electronic states, 3 runs (166 atoms): 290 to 532 s each on 16 vCPUs (AMD EPYC, Intel Xeon).", "HSE06-D3(BJ) single points on 4 structures in the DFT code, with a search for lower electronic states, 3 runs (166 atoms): 1,581 to 2,356 s each on 16 vCPUs (AMD EPYC, Intel Xeon).", "ωB97M-V single points on 4 structures in the DFT code, with a search for lower electronic states, 2 runs (166 atoms): 2,461 to 4,647 s each on 16 vCPUs (AMD EPYC, Intel Xeon).", "rev-vdW-DF2 single points on 6 structures in the DFT code, with a search for lower electronic states (166 atoms): 494 s on 16 vCPUs (AMD EPYC).", "optB88-vdW single points on 6 structures in the DFT code, with a search for lower electronic states (166 atoms): 255 s on 16 vCPUs (AMD EPYC).", "HSE06-D3(BJ) single points on 6 structures in the DFT code, with a search for lower electronic states (166 atoms): 2,373 s on 16 vCPUs (Intel Xeon).", "HSE06-D3(BJ) single point of a molecule in the DFT code, with a search for lower electronic states (22 atoms): 54 s on 16 vCPUs (AMD EPYC).", "ωB97M-V single point of a molecule in the DFT code, with a search for lower electronic states (22 atoms): 216 s on 16 vCPUs (Intel Xeon).", "r²SCAN+rVV10 force constants by finite differences in the DFT code, 20 runs (144 to 166 atoms): 131 to 1,386 s each on 16 vCPUs (AMD EPYC, Intel Xeon).", "r²SCAN+rVV10 force constants by finite differences in the DFT code, 4 runs (2 to 22 atoms): 25 to 1,888 s each on 8 vCPUs (AMD EPYC, Intel Xeon)."]}